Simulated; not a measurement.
{"subject": "Segregation of As in place of Si to the coincidence interface of tetragonal MoSi2(110) with TiN(001)", "series": ["Guests in place of Si at the coincidence interface of tetragonal MoSi2(110) with TiN(001), in which the guest changes", "As in place of Si at the interfaces of MoSi2 (C11b), in which the other material or the faces that meet changes"], "method": "Plane-wave PAW r²SCAN, at a cutoff of 510 eV, with no spin–orbit coupling, zero-point energy or entropy. The periodic cell has 204 sites and one guest for every 1.06 nm² of the interface, 9.0 Å from its images. Its size is fixed, and its second interface, whose atoms are held, is 13.7 Å away across the MoSi2. The learned potential PET-MAD proposed forms at the interface from 59 starts. r²SCAN relaxed 7 of those forms, mostly the likeliest to be lowest. The perfect crystal, in a cell of 81 sites, was searched likewise. Throughout, the perfect crystal included, the guest replaces one Si atom. It may prefer another sort of site, which isn't compared here. A guest beside a vacancy wasn't tried, and a large one may lie lower there. Nor was it tried on the sites of the TiN or inside that, where it may lie lower. Relaxations ran to 0.015 eV/Å, looser than the program's default, on 4 k-points with a Gaussian smearing of 0.25 eV. Each energy is a single point on 22 k-points, at a smearing of 0.15 eV, with a search for lower electronic states, extrapolated to no smearing. In those the program solves a few k-points and interpolates to the rest, which isn't its default, and the search's trials take a coarser mesh. The other cells' meshes are about as dense. The other methods are such single points on r²SCAN's lowest structures, scaled to their own volume of MoSi2: PBEsol (480 eV, lengths × 0.9978) and RPBE (480 eV, lengths × 1.0101). Neighbours are an element's atoms up to 1.25 times as far as its nearest. A segregation energy is a form's energy less that of the guest's lowest form in the perfect crystal, so a negative one means that the interface binds it. The perfect crystal's lowest form was also relaxed in r²SCAN in a cell of 432 sites. That changes its lowest energy by -0.05 eV in r²SCAN, -0.05 eV in PBEsol and -0.05 eV in RPBE, and the segregation energies count from there. Whether the guest would dissolve or precipitate isn't tested.", "known_errors": "In our tests on 6 cases at interfaces, twice the area moved the lowest segregation energy by 0.04 eV on average (8% of the mean size, and at most 0.11 eV), and the change in the work of separation by 0.07 eV on average (8% of the mean size, and at most 0.18 eV). Harder searches on other potentials found a form over 0.05 eV lower, in the bulk or at the interface, in none of 20 random cases, and on the faces in 4 of 20. None of those tests had a compound wire or SiO2. In MoSi2 and WSi2 a defect's energy can converge slowly with the cell's size. So a weak binding's sign may differ at a lower coverage. ", "lab_check": "Too few measurements could be compared to pass or fail our segregation energies at interfaces. Against the only one, a loosely measured enthalpy at Al's interface with Al₂O₃, r²SCAN bound the guest too weakly, by 57% of the measured size.", "clean_interface": {"method": "r²SCAN", "surface_cells_of_wire_and_partner": [6, 12], "angle_between_their_shortest_lattice_vectors_deg": 1.7, "wire_strain_percent": 0, "partner_principal_strains_percent": [2.7, -3.8], "wire_thickness_A": 13.7, "partner_thickness_A": 9.2, "wire_atoms_in_a_full_layer": 18, "wire_atoms_added_at_the_interface": 0, "wires_outer_layers": [{"atoms": 18, "spacing_from_the_partners_first_layer_A": 2.57}], "pairs_across_the_interface": {"Mo-N": {"shortest_A": 2.45, "within_2.7_A": {"pairs_per_nm2": 3.8, "mean_A": 2.54}}, "Mo-Ti": {"shortest_A": 2.78, "within_3.77_A": {"pairs_per_nm2": 16.9, "mean_A": 3.21}}, "Si-N": {"shortest_A": 2.71}, "Si-Ti": {"shortest_A": 2.65, "within_3.25_A": {"pairs_per_nm2": 18.8, "mean_A": 2.9}}}, "work_of_separation_J_m2": 1.18, "work_of_parting_one_layer_within_the_wire_J_m2": 3.23, "found_by": "learned potentials' searches over translations and the number of the wire's formula units, with the lowest forms relaxed in r²SCAN. The orientation and termination were chosen, and the interface was kept sharp."}, "in_the_perfect_crystal": [{"form": "in place of Si", "r²SCAN": {"site_without_the_guest": {"neighbours": "9 Si at a mean 2.88 Å and 5 Mo at a mean 2.60 Å", "Voronoi_volume_A3": 13.4}, "guest_to_neighbours_A": {"Mo": [2.6, 2.6, 2.6, 2.6, 2.63], "Si": [2.64, 2.69, 2.69, 2.69, 2.69, 3.22, 3.22, 3.22, 3.22]}, "guest_Voronoi_volume_A3": 13.8, "largest_move_of_the_host_A": 0.06, "guest_Bader_charge_e": -0.54}}], "at_the_interface": [{"form": "in place of Si, 1.2 Å from the plane (the roomiest site)", "such_places_per_nm2": 1.88, "r²SCAN": {"site_without_the_guest": {"neighbours": "5 Si at a mean 2.73 Å, 4 Mo at a mean 2.64 Å, 2 Ti at a mean 2.93 Å and 3 N at a mean 3.30 Å", "Voronoi_volume_A3": 14.2}, "guest_to_neighbours_A": {"Mo": [2.59, 2.68, 2.69, 2.73], "Ti": [2.65, 3.18], "Si": [2.65, 2.66, 2.74, 2.75, 3.28], "N": [2.88, 3.2, 3.56]}, "guest_Voronoi_volume_A3": 14.8, "largest_move_of_the_host_A": 0.09, "guest_Bader_charge_e": -0.65, "segregation_energy_eV": -0.69}}, {"form": "in place of Si, 1.4 Å from the plane", "such_places_per_nm2": 1.88, "r²SCAN": {"site_without_the_guest": {"neighbours": "4 Mo at a mean 2.55 Å, 5 Si at a mean 2.69 Å, 1 Ti at a mean 2.65 Å and 4 N at a mean 3.44 Å", "Voronoi_volume_A3": 13.7}, "guest_to_neighbours_A": {"Mo": [2.55, 2.6, 2.6, 2.64], "Si": [2.61, 2.63, 2.67, 2.81, 3.2], "Ti": [2.61], "N": [3.22, 3.22, 3.32, 3.56]}, "guest_Voronoi_volume_A3": 14.5, "largest_move_of_the_host_A": 0.12, "guest_Bader_charge_e": -0.68, "segregation_energy_eV": -0.63}}, {"form": "in place of Si, 1.3 Å from the plane", "such_places_per_nm2": 1.88, "r²SCAN": {"site_without_the_guest": {"neighbours": "6 Si at a mean 2.78 Å, 4 Mo at a mean 2.59 Å, 2 Ti at a mean 3.02 Å and 2 N at a mean 3.12 Å", "Voronoi_volume_A3": 14.0}, "guest_to_neighbours_A": {"Si": [2.6, 2.67, 2.77, 2.78], "Mo": [2.64, 2.65, 2.65, 2.66], "Ti": [2.74, 2.86], "N": [2.86, 3.23]}, "guest_Voronoi_volume_A3": 14.6, "largest_move_of_the_host_A": 0.26, "guest_Bader_charge_e": -0.67, "segregation_energy_eV": -0.62}}, {"form": "in place of Si, 1.2 Å from the plane", "such_places_per_nm2": 1.88, "r²SCAN": {"site_without_the_guest": {"neighbours": "4 Si at a mean 2.59 Å, 4 Mo at a mean 2.66 Å, 1 N at a mean 2.71 Å and 3 Ti at a mean 3.23 Å", "Voronoi_volume_A3": 14.2}, "guest_to_neighbours_A": {"Si": [2.64, 2.65, 2.67, 2.79, 3.28, 3.29], "Mo": [2.65, 2.66, 2.68, 2.7], "N": [2.74, 3.38], "Ti": [2.79, 3.28]}, "guest_Voronoi_volume_A3": 14.9, "largest_move_of_the_host_A": 0.13, "guest_Bader_charge_e": -0.54, "segregation_energy_eV": -0.52}}, {"form": "in place of Si, 1.3 Å from the plane", "such_places_per_nm2": 1.88, "r²SCAN": {"site_without_the_guest": {"neighbours": "4 Si at a mean 2.62 Å, 4 Mo at a mean 2.61 Å, 2 Ti at a mean 2.79 Å and 2 N at a mean 3.02 Å", "Voronoi_volume_A3": 13.6}, "guest_to_neighbours_A": {"Si": [2.57, 2.59, 2.75, 2.82], "Ti": [2.58, 2.95], "Mo": [2.64, 2.64, 2.65, 2.73], "N": [2.92, 3.07]}, "guest_Voronoi_volume_A3": 14.3, "largest_move_of_the_host_A": 0.23, "guest_Bader_charge_e": -0.66, "segregation_energy_eV": -0.51}}, {"form": "in place of Si, 1.3 Å from the plane", "such_places_per_nm2": 1.88, "r²SCAN": {"site_without_the_guest": {"neighbours": "4 Mo at a mean 2.58 Å, 6 Si at a mean 2.80 Å, 1 N at a mean 2.74 Å and 3 Ti at a mean 3.19 Å", "Voronoi_volume_A3": 13.9}, "guest_to_neighbours_A": {"Mo": [2.54, 2.62, 2.63, 2.68], "Si": [2.62, 2.66, 2.68, 2.82, 3.17, 3.25], "Ti": [2.64], "N": [2.75]}, "guest_Voronoi_volume_A3": 14.3, "largest_move_of_the_host_A": 0.09, "guest_Bader_charge_e": -0.57, "segregation_energy_eV": -0.5}}, {"form": "in place of Si, 3.5 Å from the plane (the tightest site)", "such_places_per_nm2": 1.88, "r²SCAN": {"site_without_the_guest": {"neighbours": "5 Mo at a mean 2.59 Å and 8 Si at a mean 2.81 Å", "Voronoi_volume_A3": 13.2}, "guest_to_neighbours_A": {"Mo": [2.5, 2.59, 2.59, 2.63, 2.66], "Si": [2.66, 2.66, 2.67, 2.69, 2.7, 3.1, 3.17, 3.23, 3.31]}, "guest_Voronoi_volume_A3": 13.6, "largest_move_of_the_host_A": 0.11, "guest_Bader_charge_e": -0.52, "segregation_energy_eV": -0.05}}], "lowest_form": {"segregation_energy_eV": {"r²SCAN": -0.69, "PBEsol": -0.64, "RPBE": -0.65}, "agreement": "The methods agree on the sign. In r²SCAN, PBEsol and RPBE the interface binds the guest. They span 0.05 eV, or 7% of the largest."}, "cohesion": {"method": "The cell is parted between its two materials by 13 Å of vacuum, with a dipole correction, and relaxed. The change in the work of separation is the guest's energy on the faces less that in its lowest form at the interface (Rice and Wang's measure), so a positive one strengthens it and a negative one embrittles it. This is ideal brittle parting, with no plasticity, and it matters only as far as the guest gathers there. r²SCAN relaxed 4 forms on the faces, all but one from the potential. The two materials stay joined at the cell's second interface.", "lab_check": "This sort missed its lab check, of the sign of a guest's effect on adhesion. With the guest in the lowest form that counted on either face, r²SCAN (in some cases r²SCAN+rVV10) had the right sign in 12 of 13 cases where it lowers a measured adhesion, and in 6 of 11 where it raises one (3 of 11 before we found values on oxides' faces unsound, and stopped counting them). With the guest kept on the wire's face those were 9 of 13 and 9 of 11. Most of the measurements are loose, and a bare face can be far more reactive than a real one.", "with_the_guest_on_the_face_of_the_wire": {"form": "in place of Si, 1.3 Å beyond the outermost plane of the face of MoSi2", "r²SCAN": {"site_without_the_guest": {"neighbours": "4 Si at a mean 2.61 Å and 4 Mo at a mean 2.61 Å"}, "guest_off_that_site_A": 1.46, "guest_to_neighbours_A": {"Si": [2.36], "Mo": [2.67, 2.67]}, "largest_move_of_the_host_A": 0.1, "guest_Bader_charge_e": -0.62, "change_in_work_function_eV": 0.23, "segregation_energy_eV": -1.01}, "change_in_work_of_separation_eV_per_guest": {"r²SCAN": -0.32, "PBEsol": -0.17, "RPBE": -0.37}, "at_this_coverage": {"r²SCAN": {"J_m2": -0.05, "percent_of_the_clean_work": -4.1}}, "agreement": "The methods agree on the sign. In r²SCAN, PBEsol and RPBE it lowers the work of separation of the interface. They span 0.20 eV, or 54% of the largest.", "on_another_form": "In PBEsol the change is that of another of r²SCAN's forms there, which lies lower in that method."}, "with_the_guest_on_the_face_of_the_other_material": {"form": "1.8 Å beyond the outermost plane of the face of TiN, with one Si site left empty on the other face", "r²SCAN": {"site_without_the_guest": {"neighbours": "4 Si at a mean 2.61 Å and 4 Mo at a mean 2.61 Å"}, "guest_to_neighbours_A": {"N": [1.91]}, "largest_move_of_the_host_A": 0.16, "guest_Bader_charge_e": -0.33, "change_in_work_function_eV": 0.57, "segregation_energy_eV": 0.3}, "change_in_work_of_separation_eV_per_guest": {"r²SCAN": 0.99, "PBEsol": 1.58, "RPBE": 1.09}, "at_this_coverage": {"r²SCAN": {"J_m2": 0.15, "percent_of_the_clean_work": 12.7}}, "agreement": "The methods agree on the sign. In r²SCAN, PBEsol and RPBE it raises the work of this parting, which isn't the easiest. They span 0.59 eV, or 37% of the largest."}}, "structure": {"about": "The lowest form at the interface, relaxed in r²SCAN, in Å, from the guest outwards. The interface is normal to z.", "cell": [[9.035, 0.0, 0.0], [-2.291, 11.755, 0.0], [0.0, 0.0, 22.87]], "atoms": "As 0.00 0.00 0.00; Mo -0.01 -2.57 -0.31; Ti 0.46 0.88 2.46; Si -2.36 -1.21 -0.14; Si 2.33 -1.28 -0.11; Mo -2.27 1.38 -0.32; Mo 2.27 1.44 -0.13; Mo -1.13 -0.60 -2.41; Si -0.03 2.73 -0.24; Si 1.15 0.72 -2.39; N -1.13 -0.62 2.58; Ti 0.34 -1.99 2.46; N 1.87 -0.62 2.52; Si 1.13 -1.91 -2.42; Si -1.14 2.00 -2.46; N -0.94 2.35 2.50; Ti -2.57 0.75 2.43; N 2.06 2.24 2.40; Ti -2.67 -2.12 2.33; Si -1.13 -3.20 -2.45; Mo 3.38 -0.60 -2.40; Si -3.40 0.71 -2.42; Mo 1.13 3.34 -2.42; Ti 3.49 0.83 2.52; Si 2.19 -3.82 -0.21; Ti 0.71 3.80 2.28; Si 4.48 0.05 -0.09; Si -2.24 -3.88 -0.22; Si -2.25 3.91 -0.31; N -1.29 -3.59 2.50; Si -3.41 -1.93 -2.37; Si 2.20 4.04 -0.16; Si 3.36 2.01 -2.40; Ti 3.30 -2.06 2.51; N 0.46 0.87 4.54; N 1.77 -3.52 2.48; Si -0.01 0.04 -4.67; Ti -1.14 -0.63 4.57; N -4.10 -0.61 2.53; N 0.30 -2.10 4.53; Ti 1.88 -0.62 4.59; Ti -2.52 3.67 2.32; Si -0.02 -5.11 -0.31; Si -4.47 2.62 -0.22; Ti -0.97 2.35 4.54; Mo 4.50 -2.65 -0.14; N -4.01 2.29 2.48; N -2.54 0.87 4.53; Si 3.41 -3.21 -2.41; Mo 1.15 -4.54 -2.45; Mo -0.09 5.32 -0.12; Si -2.25 -1.25 -4.66; Mo 0.00 -2.57 -4.68; Si 2.27 -1.25 -4.68; Mo 2.25 1.36 -4.67; Si -1.13 4.64 -2.45; Mo -3.41 3.34 -2.46; Mo -2.27 1.36 -4.68; Si 0.01 2.67 -4.70; Ti 0.28 -4.90 2.31; Ti 2.06 2.35 4.58; Ti 3.56 3.72 2.12; N -2.71 -2.10 4.52; N 3.48 0.86 4.54; N -0.68 5.31 2.27; Ti -1.28 -3.58 4.53; N 0.65 3.80 4.50; N 3.31 -2.09 4.54; Ti 1.70 -3.59 4.54; Mo -3.39 -4.55 -2.41; Ti -4.11 -0.62 4.59; Si 3.39 4.62 -2.41; N 2.25 5.26 2.50; Ti -2.95 -5.04 2.30; Ti 3.23 -4.95 2.14; N 4.74 -3.47 2.38; N -2.37 3.81 4.51; Si -1.14 -5.84 -2.45; Ti -3.94 2.35 4.54; Si 4.50 0.04 -4.68; Si 2.26 -3.87 -4.70; Si -2.27 -3.88 -4.70; Si 2.24 3.97 -4.70; Si -2.28 3.96 -4.71; Ti 0.43 0.85 6.68; N 0.12 -5.04 4.51; N -1.12 -0.61 6.71; N -3.86 5.21 2.27; Mo -4.47 5.25 -0.12; N 3.65 3.80 4.51; Ti -0.76 5.26 4.47; Si 4.58 -5.24 -0.16; N 1.88 -0.61 6.70; Mo 4.52 -2.57 -4.67; Si 0.02 -5.17 -4.71; Ti 0.28 -2.08 6.67; Mo -1.13 -0.61 -6.92; Si -4.52 2.66 -4.70; Mo -0.01 5.27 -4.69; Si 1.15 0.71 -6.94; Si 3.38 -5.82 -2.41; N -0.95 2.35 6.72; Ti -2.52 0.85 6.68; Ti 2.25 5.27 4.48; Si 1.12 -1.92 -6.94; Si -1.14 2.00 -6.95; N -2.90 -5.03 4.50; N 2.06 2.33 6.68; N 3.14 -5.03 4.50; Ti 4.75 -3.56 4.56; Ti -2.67 -2.08 6.70; Ti 3.48 0.87 6.64; Ti 3.31 -2.09 6.63; N -1.30 -3.58 6.72; Ti 0.65 3.82 6.69; Mo 3.39 -0.61 -6.93; Si -1.12 -3.21 -6.95; Si -3.38 0.70 -6.94; N 1.72 -3.57 6.70; Mo 1.12 3.32 -6.96; Ti -3.78 5.26 4.47; N -4.13 -0.62 6.69; Si -3.40 -1.92 -6.94; Si 3.37 2.00 -6.96; Ti -2.37 3.82 6.70; N -3.97 2.34 6.70; Si 4.54 -5.17 -4.70; Mo 1.15 -4.54 -6.95; Si 3.40 -3.22 -6.96; Ti 0.12 -5.05 6.70; Mo -4.54 5.28 -4.69; Mo -3.40 3.32 -6.95; Si -1.13 4.63 -6.96; Ti 3.67 3.84 6.69; N -0.76 5.26 6.72; N 0.44 0.85 8.72; N 2.25 5.26 6.68; Ti -2.90 -5.04 6.68; N 4.74 -3.56 6.68; N 0.29 -2.08 8.69; Ti 3.12 -5.06 6.69; Mo -3.38 -4.53 -6.96; Ti 1.90 -0.60 8.76; Si 3.38 4.62 -6.96; N -2.54 0.85 8.69; Ti -1.12 -0.61 9.04; Si -1.13 -5.84 -6.96; Si 0.02 0.04 -9.16; Ti -0.99 2.37 8.83; Ti 2.10 2.31 8.76; N -3.78 5.27 6.72; N -2.69 -2.07 8.72; N 3.49 0.84 8.71; Si -2.27 -1.26 -9.16; Mo 0.01 -2.60 -9.17; N 3.30 -2.06 8.71; Mo -2.26 1.38 -9.17; Si 2.27 -1.26 -9.21; Mo 2.26 1.38 -9.20; Ti -1.26 -3.60 8.83; Si 0.02 2.67 -9.25; Ti 1.78 -3.47 8.81; Si 3.40 -5.83 -6.96; N 0.67 3.75 8.92; Ti -4.15 -0.63 8.76; Ti -4.03 2.25 8.81; N -2.44 3.76 8.91; N 3.61 3.77 8.69; N 0.20 -4.99 8.91; Si -4.52 0.04 -9.21; Si -2.28 3.94 -9.20; Si 2.25 -3.86 -9.25; Si -2.28 -3.89 -9.25; Si 2.23 3.96 -9.26; Ti -0.61 5.37 8.97; N 3.18 -5.00 8.69; Ti 4.69 -3.53 8.76; Si 0.02 -5.16 -9.20; Mo 4.52 -2.60 -9.20; N -2.92 -4.98 8.92; Si -4.50 2.64 -9.25; Mo 0.00 5.28 -9.23; Ti 2.25 5.26 9.16; Ti -3.93 5.16 8.97; Mo -1.12 -0.61 -11.23; Si 1.16 0.68 11.39; Si 4.55 -5.18 -9.26; Mo -4.54 5.25 -9.23; Si 1.12 -1.88 11.40; Si -1.10 1.88 -11.42; Mo 3.39 -0.61 -11.32; Mo 1.09 3.35 11.30; Si -1.15 -3.10 -11.42; Si -3.37 0.66 11.40; Si 3.38 1.96 11.33; Si -3.41 -1.91 11.39; Si 3.41 -3.18 11.33; Mo 1.07 -4.53 11.39; Mo -3.31 3.30 11.39; Si -1.15 4.64 -11.35; Mo -3.34 -4.58 11.30; Si 3.46 4.52 11.37; Si -1.10 -5.87 -11.35; Si 3.32 -5.74 11.37"}, "run_times": ["relaxations with the learned potential PET-MAD, which propose the guest's sites, 3 runs (81 to 204 atoms): 72 to 364 s each on 16 vCPUs (AMD EPYC, Intel Xeon).", "r²SCAN relaxation, 12 runs (81 to 204 atoms): 58 to 1,090 s each on 8 vCPUs (AMD EPYC, AMD EPYC 9755, Intel Xeon).", "r²SCAN single point, with a search for lower electronic states, in the DFT code, 4 runs (81 atoms): 231 to 473 s each on 8 vCPUs (AMD EPYC, Intel Xeon).", "PBEsol stresses of the perfect crystal, for its lattice, in the DFT code (3 atoms): 20 s on 16 vCPUs (AMD EPYC).", "PBEsol single point, with a search for lower electronic states, in the DFT code, 4 runs (81 atoms): 78 to 196 s each on 8 vCPUs (AMD EPYC).", "RPBE stresses of the perfect crystal, for its lattice, in the DFT code (3 atoms): 19 s on 16 vCPUs (AMD EPYC).", "RPBE single point, with a search for lower electronic states, in the DFT code, 4 runs (81 atoms): 99 to 208 s each on 8 vCPUs (AMD EPYC).", "r²SCAN single point, with a search for lower electronic states, in the DFT code, 8 runs (204 atoms): 883 to 2,633 s each on 16 vCPUs (AMD EPYC, Intel Xeon).", "PBEsol single point, with a search for lower electronic states, in the DFT code (204 atoms): 1,063 s on 16 vCPUs (Intel Xeon).", "PBEsol single point, with a search for lower electronic states, in the DFT code, 2 runs (204 atoms): 29 to 38 s each on one H200.", "RPBE single point, with a search for lower electronic states, in the DFT code (204 atoms): 1,237 s on 16 vCPUs (Intel Xeon).", "RPBE single point, with a search for lower electronic states, in the DFT code, 2 runs (204 atoms): 25 to 37 s each on one H200.", "r²SCAN relaxation (204 atoms): 15 s on one H200.", "r²SCAN relaxation, 3 runs (204 atoms): 215 to 359 s each on 16 vCPUs (AMD EPYC, Intel Xeon).", "r²SCAN relaxation, 3 runs (204 to 432 atoms): 15 to 19 s each on one H100.", "r²SCAN single point, with a search for lower electronic states, in the DFT code (204 atoms): 80 s on one H200.", "r²SCAN single point, with a search for lower electronic states, in the DFT code, 3 runs (204 to 432 atoms): 55 to 82 s each on one H100.", "r²SCAN single point, with a search for lower electronic states, in the DFT code, in which at least one calculation stopped for want of memory, 2 runs: 103 to 171 s each on 16 vCPUs (Intel Xeon).", "r²SCAN single point, with a search for lower electronic states, in the DFT code, 2 runs (204 atoms): 1,025 to 1,424 s each on 32 vCPUs (AMD EPYC, Intel Xeon).", "PBEsol single point, with a search for lower electronic states, in the DFT code, 5 runs (204 to 432 atoms): 24 to 42 s each on one H100.", "RPBE single point, with a search for lower electronic states, in the DFT code, 5 runs (204 to 432 atoms): 21 to 43 s each on one H100.", "PBEsol single point, with a search for lower electronic states, in the DFT code, in which at least one calculation stopped for want of memory, 2 runs: 110 to 132 s each on 16 vCPUs (AMD EPYC, Intel Xeon).", "RPBE single point, with a search for lower electronic states, in the DFT code, in which at least one calculation stopped for want of memory, 2 runs: 125 to 151 s each on 16 vCPUs (AMD EPYC).", "rev-vdW-DF2 stresses of the perfect crystal, for its lattice, in the DFT code (3 atoms): 36 s on 16 vCPUs (Intel Xeon).", "rev-vdW-DF2 single point, with a search for lower electronic states, in the DFT code, 2 runs (81 atoms): 112 to 127 s each on 8 vCPUs (AMD EPYC).", "rev-vdW-DF2 single point, with a search for lower electronic states, in the DFT code, 2 runs (432 atoms): 22 to 34 s each on one H100."]}